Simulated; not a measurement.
{"formula": "BiSnF5", "space_group": "C2/c", "property": "band gap", "method": {"name": "HSE06, without phonons or spin–orbit coupling, but for the values that name the coupling", "program": "dft", "known_error": "In our tests on 56 compounds of Tl, Pb or Bi, HSE06 without spin–orbit coupling missed the measured gap by 0.5 eV on average, and was usually too wide."}, "notes": ["HSE06's band edges were sought on its k-mesh, at points where the ground state's bands lie at or near their edges, and where its own levels pointed to a narrower gap. So a place that symmetry doesn't fix is usually taken from those bands, and is only rough.", "The change that spin–orbit coupling makes to the gap is from HSE06 made self-consistent with it.", "In our tests on 16 gaps under 4 eV, HSE06 with the coupling was 0.2 eV narrower than measured on average, and it can be 1 eV narrower in an ionic crystal.", "Coordinates of k are in the reciprocal axes of the conventional cell."], "structure": {"cell": {"a": 9.002, "b": 7.538, "c": 8.737, "beta": 109.06}, "sites": [["Bi", "4a", 0, 0, 0], ["Sn", "4e", 0, 0.4839, 0.25], ["F", "4e", 0, 0.9211, 0.25], ["F", "8f", 0.0535, 0.2822, 0.108], ["F", "8f", 0.256, 0.07, 0.5847]], "relaxed_in": "r²SCAN", "starting_structure": "a calculated one from the Alexandria database"}, "values": {"band_gap_eV": 4.15, "gap_type": "indirect", "valence_top_at": "near k = (0.27, 0, −0.57)", "conduction_bottom_at": "zone-boundary point k = (1, 0, 0)", "least_direct_gap_eV": 4.2, "least_direct_gap_at": "Γ", "band_gap_with_spin_orbit_eV": 3.32, "gap_type_with_spin_orbit": "indirect, but nearly direct", "least_direct_gap_with_spin_orbit_eV": 3.34}, "ground_state": {"method": "r²SCAN", "program": "dft", "energy_above_hull_meV_per_atom": 92, "band_gap_eV": 3.54, "band_gap_with_spin_orbit_eV": 2.72, "magnetic_order": "none"}, "run_times": {"this_property": ["HSE06 single point with band energies, 2 runs (14 atoms): 17 s (16 k-points, bands at 2 k-points) and 21 s (30 k-points, bands at 7 k-points) on 16 vCPUs (AMD EPYC).", "HSE06+SOC single point with band energies (14 atoms, 16 k-points, bands at 2 k-points): 92 s on 16 vCPUs (AMD EPYC).", "Together these used 35 vCPU-minutes."]}}